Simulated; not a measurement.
{"formula": "Ba6Au3O", "space_group": "Cmc2_1", "property": "relaxed structure and formation energy", "method": {"name": "r²SCAN", "program": "dft", "known_error": "On alloys and other crystals with few anions or none in our tests, it missed measured formation enthalpies by 0.05 eV per atom and volumes by 1.5% on average. Its competing phases and elements may have used any of our builds. Put on one zero, their energies agreed within 0.13 meV per atom in nine of ten, but about one magnetic run in fifty ended in another state."}, "notes": ["A learned potential took the relaxation's first steps, and DFT finished it. No distortion of lower symmetry was looked for, except any that an order of spins or orbitals brings, so the crystal may be unstable against one.", "The values with spin–orbit coupling rest on a further run, with no atom moved. All the others leave it out.", "The hull is built from a list of measured and predicted phases of these elements, in the same method. Most of those were relaxed by a learned potential and then loosely by DFT, which in a few left the potential's cell as it was.", "In our tests the cohesive energies of 22 transition metals missed by 0.4 eV per atom on average, and a compound carries its elements' errors in proportion.", "The states at the Fermi level are averaged over about 0.1 eV.", "A label such as Ba1 counts that element's sites, in the structure's order.", "The formation energy is relative to bcc Ba, fcc Au and O₂ molecules.", "Our list of phases has no other structure of this formula, so none was compared."], "structure": {"cell": {"a": 12.76, "b": 16.092, "c": 7.707}, "sites": [["Ba", "4a", 0, 0.0521, 0], ["Ba", "4a", 0, 0.2161, 0.4264], ["Ba", "8b", 0.1536, 0.2673, 0.952], ["Ba", "8b", 0.1652, 0.4769, 0.4392], ["Au", "4a", 0, 0.3931, 0.7184], ["Au", "8b", 0.1722, 0.1036, 0.6595], ["O", "4a", 0, 0.2005, 0.0988]], "relaxed_in": "r²SCAN", "before_relaxation": {"source": "a calculated one from the Alexandria database", "space_group": "Cmc2_1", "cell": {"a": 12.953, "b": 16.249, "c": 7.787}, "sites": [["Ba", "4a", 0, 0.0528, 0], ["Ba", "4a", 0, 0.2181, 0.4297], ["Ba", "8b", 0.1539, 0.2681, 0.952], ["Ba", "8b", 0.1652, 0.4741, 0.4375], ["Au", "4a", 0, 0.395, 0.7223], ["Au", "8b", 0.1713, 0.1035, 0.6568], ["O", "4a", 0, 0.2015, 0.1012]]}}, "values": {"formation_energy_eV_per_atom": -1.03, "energy_above_hull_meV_per_atom": 19, "cohesive_energy_eV_per_atom": 3.56, "band_gap_eV": 0.0, "states_at_fermi_level_per_eV_per_atom": 0.8, "unenhanced_sommerfeld_coefficient_mJ_per_K2_per_mol_of_atoms": 1.89, "density_g_per_cm3": 6.01, "volume_Å3_per_atom": 39.56, "magnetic_order": "none", "formation_energy_with_spin_orbit_eV_per_atom": -1.03, "band_gap_with_spin_orbit_eV": 0.0, "states_at_fermi_level_with_spin_orbit_per_eV_per_atom": 0.73, "dimensions_of_bonding": 3, "is_polar": true, "nearest_neighbours_Å": {"Ba–O": 2.5, "Ba–Au": 3.26}, "neighbours": {"Ba1": "1 O at 2.51 Å and 4 Au (2 at 3.52 and 2 at 3.55 Å)", "Ba2": "1 O at 2.54 Å and 3 Au (2 at 3.37 and 1 at 3.63 Å)", "Ba3": "1 O at 2.50 Å, 3 Au (1 at 3.34, 1 at 3.44 and 1 at 3.47 Å) and 4 Ba at 3.92 to 4.23 Å", "Ba4": "4 Au at 3.26 to 3.42 Å and 5 Ba at 3.92 to 4.32 Å", "Au1": "7 Ba at 3.30 to 3.63 Å", "Au2": "7 Ba at 3.26 to 3.55 Å", "O": "4 Ba (2 at 2.50, 1 at 2.51 and 1 at 2.54 Å) [OBa₄ tetrahedron, angles 103 to 114°]"}, "lowest_mixture_of_other_formulas": [{"formula": "Ba3Au2", "space_group": "R-3", "share_of_atoms": 0.5, "formation_energy_eV_per_atom": -0.657, "structure_is_from": "the Materials Project"}, {"formula": "Ba2Au", "space_group": "Fd-3m", "share_of_atoms": 0.3, "formation_energy_eV_per_atom": -0.562, "structure_is_from": "Alexandria"}, {"formula": "BaO", "space_group": "Fm-3m", "share_of_atoms": 0.2, "formation_energy_eV_per_atom": -2.759, "structure_is_from": "the Materials Project"}], "energy_above_that_mixture_meV_per_atom": 19}, "notes_on_the_results": {"notes": ["The relaxed crystal is itself among the listed phases, one from Alexandria.", "No lower state came from starting with parallel spins. The relaxation ended with a net 0.23 μB in its cell of 20 atoms, which counts as only a trace, so the final run had no spin."]}, "run_times": {"relaxation_and_ground_state": ["The learned potential PET-MAD, first guess at the structure, which DFT may not use (20 atoms): 13 s on 4 vCPUs (AMD EPYC).", "r²SCAN single point, 2 runs (20 atoms): 31 s (48 k-points, light settings) and 90 s (16 k-points, spin-polarised) on 4 vCPUs (AMD EPYC).", "r²SCAN single point, 2 runs (20 atoms, 48 k-points, spin-polarised, light settings): 35 to 36 s each on 16 vCPUs (AMD EPYC).", "r²SCAN relaxation, 2 runs (20 atoms): 50 s (120 k-points, 3 steps) and 3.6 min (54 k-points, spin-polarised, 6 steps) on 16 vCPUs (AMD EPYC).", "r²SCAN single point with band energies (20 atoms, 54 k-points, bands at 70 k-points): 55 s on 16 vCPUs (AMD EPYC).", "r²SCAN single point with density of states (20 atoms, 36 k-points, 288-point k-mesh for the density of states): 44 s on 16 vCPUs (AMD EPYC).", "r²SCAN+SOC single point with density of states (20 atoms, 36 k-points, 288-point k-mesh for the density of states): 2.5 min on 16 vCPUs (AMD EPYC).", "Together these used 2.7 vCPU-hours."]}}